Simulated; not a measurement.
{"material": "amorphous SiO₂/largely crystalline HfO₂ with an oxide layer of 75% Lu and 25% Ga", "family": "dipole layers between amorphous silica and largely crystalline hafnia", "design": {"dopant": "Ga", "codopant": "Lu", "share": 75}, "added_cations_1e14_per_cm2": {"Ga": 1.81, "Lu": 5.44}, "method": "Learned potentials made this structure. NEP89 quenched the two films, and PET-MAD relaxed them, and then, with every mass set to 25 u, melted the middle of the stack at 5000 K, held it at 3200 K for 4.5 ps, cooled it to 1400 K in 9 ps and then to 100 K, and relaxed it. r²SCAN at 500 eV (PAW, Γ point, dipole correction) then relaxed it for up to 12 steps, towards 0.12 eV/Å. Atoms tagged 0 stayed where the potentials put them, and those tagged 2 moved as one body. The undoped stacks' and crystalline oxides' values were calculated beforehand in the DFT code, with the same PAW files. A threshold shift is the vacuum step of a blank, which is the same stack with a layer of HfO₂, less this stack's.", "check_against_measurements": "This method missed its check: for six elements, differences between mean shifts were 0.32 V off, where 0.25 was allowed and predicting no change gives 0.44. That supports a large change's direction, and not its size. The other quantities are unchecked. No measured shift was compared for Ga. No measured shift was compared for Lu.", "limits": "There is no silicon channel, gate metal or fixed charge, and the layer was put at the interface by hand. The potentials have no explicit long-range electrostatics. PET-MAD's energies favour large dipoles more than r²SCAN's do, so it probably exaggerates differences between layers. The slab's free faces can set its gap. The melt's height is fixed by an assumed volume for each oxide, which the added thickness mostly repeats.", "note": "This is one small glass. Its step scatters from glass to glass by 0.6 to 1.2 V, depending on the layer, so only the mean of many is a prediction. A state's shares are as the DFT code divides it among the atoms, and another division would give other shares.", "zero_of_the_shifts": "The blank only adds HfO₂ to HfO₂, which should shift nothing, yet its vacuum step lies 0.26 ± 0.05 V from that of the stack with no layer, for an unknown cause. So the zero of these shifts is unsure by about that much, and those from the blank were mostly more negative than the measured ones. This layer's mean shift is negative from the blank and positive from the stack with no layer, so the calculation doesn't show which way it moves a threshold.", "threshold_shift_of_all_cells_V": {"mean": -0.138, "standard_error": 0.07, "cells": 128, "mean_from_the_stack_with_no_layer": 0.127}, "r2SCAN": {"vacuum_step_hafnia_less_silica_eV": -1.367, "slab_gap_eV": 4.175, "highest_filled_state_shares": {"O": 0.94, "Si": 0.0, "Hf": 0.04, "Lu": 0.02, "Ga": 0.01}, "lowest_empty_state_shares": {"O": 0.38, "Si": 0.0, "Hf": 0.61, "Lu": 0.01, "Ga": 0.0}, "threshold_shift_V": -0.323, "largest_force_left_eV_per_angstrom": 0.106, "dopants": {"Ga": {"effective_coordination_number": 3.94, "oxygen_bond_angstrom": 1.849, "share_of_its_oxygens_on_Si": 0.25, "share_of_its_oxygens_on_Hf": 0.38}, "Lu": {"effective_coordination_number": 4.85, "oxygen_bond_angstrom": 2.192, "share_of_its_oxygens_on_Si": 0.45, "share_of_its_oxygens_on_Hf": 0.45}}, "Si_O_Si_bridges": 43, "oxygens_on_one_Si": 10, "O_O_bonds": 0}, "structure_from_the_learned_potentials": {"cell_angstrom": [10.5, 10.5, 29.0], "elements": "O O O O O O O O O Si O O Si Si O Si Si Si O O O O O O O Si O O O O O Si O O O O O O O O O O Si Si Si O Si O O O Si O O O Si Si O O Si Si Si O Si O Si Si O O Si O Si Si O Hf O O O O O O O Hf Hf O O O Hf Hf O Hf O O O Hf Hf O Hf O O O Hf O O O O O O Hf O O O O Hf O O Hf O Hf Hf O O O O Hf O Hf O O O O O Hf O Hf Hf O Hf Hf O Hf O Hf O O O Lu O O Lu O O Lu Lu O Ga O O Lu O O O Ga O Lu", "tags": "10010001001010111010110111011000110111100011001000000010111011111011000022212112122111212112221111111212121121222111112212211211122222122122212211111111111111111111", "positions_angstrom": [[0.926, 1.221, 10.266], [7.977, 2.748, 6.921], [0.426, 9.484, 7.503], [1.976, 8.416, 14.242], [2.584, 2.646, 5.793], [4.185, 0.449, 6.254], [9.515, 9.741, 5.316], [1.769, 5.724, 10.01], [2.039, 4.202, 7.82], [7.746, 1.691, 8.116], [0.876, 8.607, 11.804], [6.371, 1.012, 7.659], [2.335, 0.962, 9.516], [0.568, 9.525, 5.877], [7.336, 6.78, 14.896], [5.275, 4.969, 9.737], [1.31, 5.165, 11.459], [9.56, 9.828, 8.291], [5.373, 0.791, 10.408], [1.297, 8.131, 5.379], [8.286, 6.257, 10.167], [3.226, 2.159, 10.104], [8.597, 4.931, 5.679], [9.011, 7.649, 12.133], [7.644, 2.144, 9.638], [0.81, 2.156, 11.66], [0.085, 3.268, 6.291], [7.959, 5.189, 12.581], [5.242, 6.132, 10.894], [8.351, 9.051, 7.535], [9.152, 0.88, 8.121], [5.559, 10.349, 6.912], [1.478, 1.215, 12.779], [10.233, 5.325, 11.521], [2.138, 6.81, 7.555], [5.416, 8.73, 10.608], [9.664, 9.254, 9.835], [5.922, 5.586, 17.02], [9.786, 2.512, 11.867], [9.245, 4.48, 8.263], [2.243, 1.184, 7.946], [7.773, 6.522, 7.63], [8.869, 6.095, 11.648], [5.003, 7.55, 11.598], [9.147, 3.828, 6.755], [1.614, 5.299, 5.496], [5.924, 6.418, 14.181], [8.038, 7.598, 5.294], [1.598, 0.23, 5.544], [6.657, 4.666, 8.89], [1.607, 3.85, 6.301], [4.051, 5.562, 8.813], [10.165, 6.702, 6.659], [6.602, 9.758, 5.773], [4.563, 2.152, 10.978], [1.216, 6.734, 6.22], [3.172, 10.066, 9.763], [5.985, 7.447, 12.897], [4.8, 9.889, 9.676], [2.69, 1.112, 6.376], [7.247, 4.118, 13.55], [1.655, 3.606, 11.671], [9.814, 8.954, 11.435], [3.568, 8.06, 12.267], [1.976, 7.821, 12.731], [8.066, 5.465, 8.811], [5.158, 3.601, 10.6], [8.975, 10.103, 12.218], [8.619, 6.443, 6.258], [5.19, 9.317, 8.144], [2.451, 5.576, 8.568], [8.099, 9.102, 5.924], [5.615, 3.924, 21.889], [4.146, 7.425, 23.276], [2.85, 2.178, 23.651], [6.45, 9.157, 16.228], [5.292, 9.174, 23.702], [2.377, 2.966, 15.086], [4.321, 2.031, 12.587], [8.145, 3.926, 21.699], [8.071, 7.455, 17.655], [6.732, 5.674, 22.18], [1.481, 2.178, 22.176], [0.991, 3.665, 18.05], [7.855, 0.857, 14.7], [4.621, 3.998, 19.323], [1.482, 9.176, 22.174], [4.232, 6.523, 16.966], [0.043, 2.174, 23.703], [7.785, 0.448, 19.524], [1.181, 7.623, 17.933], [2.851, 9.179, 23.649], [2.849, 5.68, 23.65], [4.145, 0.424, 23.279], [8.287, 2.089, 16.18], [8.023, 3.774, 17.69], [8.548, 3.76, 19.621], [9.457, 1.894, 19.564], [3.351, 2.331, 17.905], [8.162, 0.455, 17.525], [0.527, 0.424, 19.437], [2.895, 7.426, 21.692], [7.979, 3.972, 15.007], [5.29, 5.674, 23.702], [6.965, 2.413, 19.941], [8.1, 5.677, 23.656], [7.169, 5.675, 20.039], [0.59, 5.637, 17.855], [0.365, 3.927, 21.89], [1.193, 0.305, 17.523], [0.366, 7.427, 21.889], [0.044, 9.176, 23.702], [9.396, 7.426, 23.282], [4.323, 7.532, 18.82], [6.079, 2.277, 16.338], [7.891, 5.574, 16.482], [9.611, 5.639, 19.288], [1.58, 2.272, 16.7], [4.144, 3.924, 23.28], [8.146, 0.426, 21.697], [3.617, 8.625, 16.611], [8.102, 2.178, 23.657], [8.147, 7.425, 21.698], [5.346, 2.524, 18.188], [1.774, 5.661, 19.999], [6.733, 2.176, 22.182], [9.456, 9.649, 19.473], [9.552, 9.06, 15.627], [2.732, 5.463, 17.601], [2.895, 0.426, 21.693], [5.617, 0.426, 21.89], [9.398, 0.425, 23.28], [0.367, 0.426, 21.886], [1.481, 5.678, 22.176], [8.232, 7.255, 19.634], [5.292, 2.175, 23.706], [6.733, 9.176, 22.179], [2.494, 7.512, 19.549], [5.619, 7.425, 21.889], [9.395, 3.925, 23.283], [8.101, 9.178, 23.655], [2.704, 3.756, 19.416], [2.893, 3.926, 21.695], [0.043, 5.676, 23.704], [6.921, 9.012, 19.858], [5.266, 9.311, 17.962], [1.647, 2.095, 20.095], [5.671, 0.647, 18.776], [4.204, 9.036, 14.522], [1.68, 9.27, 20.06], [3.702, 0.559, 14.843], [7.847, 9.29, 14.003], [1.13, 8.998, 16.253], [10.211, 2.139, 16.078], [2.825, 1.804, 13.781], [4.556, 6.834, 14.935], [5.908, 9.976, 13.551], [5.721, 1.403, 14.337], [1.866, 6.202, 12.588], [6.956, 2.685, 12.894], [5.805, 4.843, 13.842], [8.214, 9.171, 16.861], [9.897, 5.749, 16.368], [8.094, 1.517, 11.521]]}, "structure_after_r2SCAN": {"cell_angstrom": [10.5, 10.5, 29.0], "elements": "O O O O O O O O O Si O O Si Si O Si Si Si O O O O O O O Si O O O O O Si O O O O O O O O O O Si Si Si O Si O O O Si O O O Si Si O O Si Si Si O Si O Si Si O O Si O Si Si O Hf O O O O O O O Hf Hf O O O Hf Hf O Hf O O O Hf Hf O Hf O O O Hf O O O O O O Hf O O O O Hf O O Hf O Hf Hf O O O O Hf O Hf O O O O O Hf O Hf Hf O Hf Hf O Hf O Hf O O O Lu O O Lu O O Lu Lu O Ga O O Lu O O O Ga O Lu", "tags": "10010001001010111010110111011000110111100011001000000010111011111011000022212112122111212112221111111212121121222111112212211211122222122122212211111111111111111111", "positions_angstrom": [[0.944, 1.199, 10.27], [7.977, 2.748, 6.921], [0.426, 9.484, 7.503], [2.102, 8.408, 14.189], [2.584, 2.646, 5.793], [4.185, 0.449, 6.254], [9.515, 9.741, 5.316], [1.776, 5.727, 10.009], [2.039, 4.202, 7.82], [7.746, 1.691, 8.116], [0.961, 8.586, 11.76], [6.371, 1.012, 7.659], [2.348, 0.939, 9.512], [0.568, 9.525, 5.877], [7.519, 6.804, 14.774], [5.274, 4.956, 9.718], [1.34, 5.151, 11.456], [9.56, 9.828, 8.291], [5.402, 0.766, 10.362], [1.297, 8.131, 5.379], [8.353, 6.308, 10.119], [3.25, 2.125, 10.091], [8.597, 4.931, 5.679], [9.088, 7.647, 12.111], [7.653, 2.141, 9.64], [0.843, 2.146, 11.657], [0.085, 3.268, 6.291], [7.944, 5.191, 12.444], [5.264, 6.098, 10.883], [8.351, 9.051, 7.535], [9.152, 0.88, 8.121], [5.559, 10.349, 6.912], [1.53, 1.214, 12.771], [10.268, 5.312, 11.525], [2.138, 6.81, 7.555], [5.467, 8.708, 10.566], [9.701, 9.236, 9.818], [6.201, 5.577, 16.928], [9.817, 2.506, 11.856], [9.245, 4.48, 8.263], [2.243, 1.184, 7.946], [7.773, 6.522, 7.63], [8.917, 6.108, 11.596], [5.068, 7.526, 11.553], [9.147, 3.828, 6.755], [1.614, 5.299, 5.496], [6.084, 6.433, 14.114], [8.038, 7.598, 5.294], [1.598, 0.23, 5.544], [6.657, 4.666, 8.89], [1.607, 3.85, 6.301], [4.051, 5.562, 8.813], [10.165, 6.702, 6.659], [6.602, 9.758, 5.773], [4.61, 2.126, 10.928], [1.216, 6.734, 6.22], [3.18, 10.04, 9.769], [6.087, 7.434, 12.816], [4.81, 9.871, 9.667], [2.69, 1.112, 6.376], [7.333, 4.118, 13.469], [1.688, 3.594, 11.651], [9.899, 8.939, 11.409], [3.635, 8.028, 12.212], [2.055, 7.795, 12.691], [8.066, 5.465, 8.811], [5.158, 3.586, 10.558], [9.095, 10.094, 12.2], [8.619, 6.443, 6.258], [5.19, 9.317, 8.144], [2.451, 5.576, 8.568], [8.099, 9.102, 5.924], [5.933, 3.962, 21.728], [4.464, 7.463, 23.115], [3.168, 2.216, 23.49], [6.722, 9.198, 16.156], [5.61, 9.213, 23.541], [2.584, 3.066, 14.954], [4.414, 1.986, 12.536], [8.463, 3.964, 21.538], [8.342, 7.456, 17.512], [7.05, 5.713, 22.019], [1.799, 2.216, 22.015], [1.245, 3.703, 17.896], [8.021, 0.877, 14.546], [4.896, 4.037, 19.208], [1.801, 9.215, 22.013], [4.527, 6.534, 16.915], [0.362, 2.213, 23.542], [8.071, 0.494, 19.371], [1.411, 7.641, 17.816], [3.169, 9.218, 23.488], [3.167, 5.719, 23.489], [4.464, 0.463, 23.118], [8.546, 2.111, 15.989], [8.334, 3.787, 17.518], [8.855, 3.773, 19.451], [9.754, 1.926, 19.424], [3.631, 2.403, 17.733], [8.439, 0.517, 17.38], [0.82, 0.46, 19.308], [3.214, 7.465, 21.531], [8.201, 3.996, 14.85], [5.608, 5.712, 23.541], [7.264, 2.458, 19.779], [8.418, 5.716, 23.494], [7.445, 5.709, 19.888], [0.84, 5.663, 17.694], [0.683, 3.965, 21.729], [1.467, 0.349, 17.397], [0.684, 7.465, 21.728], [0.362, 9.214, 23.541], [9.714, 7.464, 23.121], [4.611, 7.547, 18.745], [6.33, 2.32, 16.215], [8.161, 5.586, 16.332], [9.88, 5.661, 19.128], [1.834, 2.309, 16.561], [4.462, 3.962, 23.119], [8.464, 0.464, 21.536], [3.847, 8.653, 16.561], [8.42, 2.216, 23.496], [8.465, 7.463, 21.536], [5.618, 2.578, 18.059], [2.035, 5.696, 19.857], [7.051, 2.215, 22.021], [9.742, 9.686, 19.294], [9.756, 9.08, 15.524], [3.008, 5.498, 17.511], [3.213, 0.465, 21.532], [5.936, 0.465, 21.729], [9.716, 0.463, 23.119], [0.685, 0.464, 21.725], [1.799, 5.716, 22.015], [8.513, 7.267, 19.484], [5.61, 2.213, 23.545], [7.052, 9.214, 22.018], [2.762, 7.535, 19.405], [5.938, 7.463, 21.728], [9.714, 3.964, 23.122], [8.419, 9.217, 23.494], [2.986, 3.807, 19.259], [3.211, 3.965, 21.534], [0.361, 5.715, 23.543], [7.212, 9.051, 19.693], [5.526, 9.348, 17.871], [1.945, 2.128, 19.931], [5.943, 0.699, 18.645], [4.303, 9.044, 14.445], [1.97, 9.298, 19.905], [3.764, 0.57, 14.815], [7.972, 9.267, 13.975], [1.328, 9.03, 16.181], [10.47, 2.131, 15.912], [2.929, 1.82, 13.696], [4.747, 6.88, 14.898], [6.018, 9.966, 13.525], [5.834, 1.402, 14.293], [1.909, 6.182, 12.586], [6.987, 2.695, 12.834], [5.918, 4.845, 13.857], [8.479, 9.204, 16.803], [10.161, 5.786, 16.2], [8.139, 1.471, 11.522]]}, "run_times": ["melt and quench of 2 cells with the learned potential PET-MAD, 64 runs (164 atoms): 2,304 to 6,166 s each on 4 vCPUs (AMD EPYC, Intel Xeon).", "r²SCAN relaxation, 128 runs (164 atoms): 111 to 1,505 s each on 16 vCPUs (AMD EPYC, Intel Xeon).", "HSE06 single point, 4 runs (164 atoms): 470 to 1,416 s each on 16 vCPUs (AMD EPYC, Intel Xeon)."]}